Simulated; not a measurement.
{"formula": "BaAuSi", "space_group": "P2_13", "property": "optical response and colour of a metal", "method": {"name": "r²SCAN", "program": "dft", "known_error": "In our tests on 21 metals, its reflectance near 633 nm missed the measured one by 4 percentage points in the median, but by 19 to 28 in copper, TiN and AuAl₂, and in an earlier test by 38 in VN."}, "notes": ["The spectrum is that of independent particles, without local fields or spin–orbit coupling. The free electrons' damping isn't calculated, but taken as 0.1 eV. The transitions between bands are smeared by 0.1 eV, and their lifetimes, which would smooth peaks and dips, are left out.", "A reflectance is a flat surface's at normal incidence, and the colour is that of its mirror reflection in daylight. They and ε are means over polarisations. The film is free-standing and has that mean ε, and the sunlight is AM1.5G. The sphere is far smaller than the wavelength, and a value for a range is a mean over photon energy. The dip is the lowest clear local minimum from 390 to 750 nm, and its place is only rough.", "r²SCAN puts the filled d bands of Au too high, so any transitions from them begin too low, in a true metal by some tenths of an eV.", "The lowest plasmon is taken as the first energy at which ε₁ rises through zero with an ε₂ under 2, or under 5 if that zero is sharp. The strongest peak of energy loss can lie far higher. Over 8 eV ε₁ often grazes zero, so the plasmon can be many eV wide, and another zero could have counted. Its energy hasn't been tested against measurement."], "structure": {"cell": {"a": 6.824}, "sites": [["Ba", "4a", 0.1123, 0.1123, 0.1123], ["Au", "4a", 0.4005, 0.4005, 0.4005], ["Si", "4a", 0.8309, 0.8309, 0.8309]], "relaxed_in": "r²SCAN", "starting_structure": "a calculated one from the Alexandria database"}, "values": {"unscreened_plasma_energy_of_free_electrons_eV": 1.66, "lowest_plasmon_eV": 9.24, "interband_onset_eV": null, "reflectance_percent": {"450 nm": 41, "550 nm": 42, "633 nm": 42, "650 nm": 42}, "permittivity_at_633_nm": {"ε1": 5.8, "ε2": 13}, "dip_in_reflectance": {"wavelength_nm": 480, "reflectance_percent": 37}, "interband_ε2": {"0.5 eV": 51, "0.75 eV": 39, "1 eV": 13, "1.25 eV": 13, "1.5 eV": 16, "2 eV": 14, "3 eV": 20, "5 eV": 5.6}, "colour_CIELAB": {"L*": 71, "a*": 2, "b*": 0, "C*": 2}, "sunlight_absorbed_by_an_opaque_piece_percent": 54, "daylight_through_a_10_nm_film_percent": 33, "absorption_of_a_small_sphere_in_water_um2_per_um3": {"400 to 700 nm": 13, "700 to 1350 nm": 7.0}, "mean_interband_ε2_from_800_to_2500_nm": 24}, "ground_state": {"method": "r²SCAN", "program": "dft", "energy_above_hull_meV_per_atom": 13, "magnetic_order": "none"}, "notes_on_the_results": {"notes": ["The mean ε₁ first rises through zero at 0.19 eV, but with an ε₂ of 74 that is too damped to count as a plasmon. The lowest zero that is sharp, or has little loss, is the plasmon at 9.24 eV.", "Up to 8 eV, the mean ε₂ of the transitions between bands has local peaks of 51 at 0.5 eV, 16 at 1.5 eV and 21 at 3.0 eV. It is already over 1 at 0.3 eV, the lowest energy that is looked at, so no onset is given. A clear window, in which it stays under 1 just above the plasmon, is looked for only where the plasmon lies under 5 eV.", "Between 0.5 and 5 eV, a small sphere of it in water absorbs with its most prominent peak at 2.52 eV, where its cross-section for each volume is 16 μm² per μm³ and ε is 4.1 + 11i. By 5 eV that cross-section has risen further, to 76. The sphere's plasmon needs ε₁ near −3.5 and a small ε₂."]}, "run_times": {"this_property": ["r²SCAN single point with independent-particle optics (12 atoms, 250 k-points, 176 bands, k·p interpolation between the k-points): 1.8 min on 4 vCPUs (AMD EPYC)."]}}